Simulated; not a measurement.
{"formula": "Mg6CrS8", "space_group": "Fm-3m", "property": "optical response and colour of a metal", "method": {"name": "r²SCAN", "program": "dft", "known_error": "In our tests on 21 metals, its reflectance near 633 nm missed the measured one by 4 percentage points in the median, but by 19 to 28 in copper, TiN and AuAl₂, and in an earlier test by 38 in VN."}, "notes": ["The spectrum is that of independent particles, without local fields or spin–orbit coupling. The free electrons' damping isn't calculated, but taken as 0.1 eV. The transitions between bands are smeared by 0.1 eV, and their lifetimes, which would smooth peaks and dips, are left out.", "A reflectance is a flat surface's at normal incidence, and the colour is that of its mirror reflection in daylight. They and ε are means over polarisations. The film is free-standing and has that mean ε, and the sunlight is AM1.5G. The sphere is far smaller than the wavelength, and a value for a range is a mean over photon energy.", "These are the figures of the magnetic order that is given, and can change much with that order. The plasma energy and colour can be far off if the moments are false.", "The lowest plasmon is taken as the first energy at which ε₁ rises through zero with an ε₂ under 2, or under 5 if that zero is sharp. The strongest peak of energy loss can lie far higher.", "The remaining notes are on the crystal's structure and ground state.", "Without a U, r²SCAN can turn an insulating sulfide or selenide with moments into a metal, as r²SCAN did GaV₄S₈ in our tests, though most such metals had no gap in HSE06 either.", "r²SCAN can give a metal moments that are too large, or that the real one lacks, and can choose the wrong order."], "caution": "The crystal's structure or ground state is in some doubt; see the notes after the results.", "values": {"unscreened_plasma_energy_of_free_electrons_eV": 1.38, "lowest_plasmon_eV": 1.15, "interband_onset_eV": null, "width_of_clear_window_above_plasmon_eV": 0.0, "reflectance_percent": {"450 nm": 18, "550 nm": 13, "633 nm": 12, "650 nm": 11}, "permittivity_at_633_nm": {"ε1": 4.0, "ε2": 0.77}, "interband_ε2": {"0.5 eV": 13, "0.75 eV": 5.9, "1 eV": 4.9, "1.25 eV": 1.3, "1.5 eV": 0.95, "2 eV": 0.78, "3 eV": 0.88, "5 eV": 3.7}, "colour_CIELAB": {"L*": 43, "a*": 1, "b*": -10, "C*": 10}, "sunlight_absorbed_by_an_opaque_piece_percent": 82, "daylight_through_a_10_nm_film_percent": 91, "absorption_of_a_small_sphere_in_water_um2_per_um3": {"400 to 700 nm": 2.5, "700 to 1350 nm": 8.8}, "mean_interband_ε2_from_800_to_2500_nm": 4.3}, "structure": {"cell": {"a": 10.315}, "sites": [["Mg", "24d", 0, 0.25, 0.25], ["Cr", "4a", 0, 0, 0], ["S", "8c", 0.25, 0.25, 0.25], ["S", "24e", 0.2359, 0, 0]], "relaxed_in": "r²SCAN", "starting_structure": "a calculated one from the Alexandria database"}, "ground_state": {"method": "r²SCAN", "program": "dft", "energy_above_hull_meV_per_atom": 71, "magnetic_order": "ferromagnetic", "kind_of_order_is_decided_in_this_method": false}, "notes_on_the_results": {"notes": ["The mean ε₁ first rises through zero at 0.83 eV, but with an ε₂ of 6.3 that is too damped to count as a plasmon. The lowest zero that is sharp, or has little loss, is the plasmon at 1.15 eV.", "Up to 8 eV, the mean ε₂ of the transitions between bands has local peaks of 3.0 at 3.7 eV, 3.8 at 4.9 eV and 11 at 7.2 eV. It is already over 1 at 0.3 eV, the lowest energy that is looked at, so no onset is given. But it falls under 1 higher up. Counting only energies below 5 eV, it stays there longest from 1.85 eV, and that stretch ends at 2.71 eV. It is over 1 at the plasmon, so no clear window, in which it would stay under 1, opens there.", "Between 0.5 and 5 eV, a small sphere of it in water absorbs with its most prominent peak at 1.08 eV, where its cross-section for each volume is 23 μm² per μm³ and ε is −1.0 + 3.1i. The sphere's plasmon needs ε₁ near −3.5 and a small ε₂.", "The remaining notes are on the crystal's structure and ground state.", "The magnetic order is undecided, since the lowest states are too close to rank with confidence.", "The ground state's Fermi level lies about 0.2 eV below a gap of about 2.1 eV, with 1 hole between them for every 15 atoms."]}, "run_times": {"this_property": ["r²SCAN single point with independent-particle optics (15 atoms, 8×8×8 k-mesh, 148 bands, k·p interpolation between the k-points, spin-polarised): 45 s on 16 vCPUs (AMD EPYC)."]}}